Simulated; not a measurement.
{"material": "amorphous SiO₂/largely crystalline HfO₂ with an oxide layer of 50% Lu and 50% Sr", "family": "dipole layers between amorphous silica and largely crystalline hafnia", "design": {"dopant": "Sr", "codopant": "Lu", "share": 50}, "added_cations_1e14_per_cm2": {"Lu": 3.63, "Sr": 3.63}, "method": "Learned potentials made this structure. NEP89 quenched the two films, and PET-MAD relaxed them, and then, with every mass set to 25 u, melted the middle of the stack at 5000 K, held it at 3200 K for 4.5 ps, cooled it to 1400 K in 9 ps and then to 100 K, and relaxed it. r²SCAN at 500 eV (PAW, Γ point, dipole correction) then relaxed it for up to 12 steps, towards 0.12 eV/Å. Atoms tagged 0 stayed where the potentials put them, and those tagged 2 moved as one body. The undoped stacks' and crystalline oxides' values were calculated beforehand in the DFT code, with the same PAW files. A threshold shift is the vacuum step of a blank, which is the same stack with a layer of HfO₂, less this stack's.", "check_against_measurements": "This method missed its check: for six elements, differences between mean shifts were 0.32 V off, where 0.25 was allowed and predicting no change gives 0.44. That supports a large change's direction, and not its size. The other quantities are unchecked. No measured shift was compared for Lu. Measured with Sr alone, in other stacks: the most negative of five caps of unknown dose (Kirsch et al., Applied Physics Letters, 2008), whose shifts were 0.25 to 0.6 V in size (Sivasubramani et al., VLSI Symposium 2007).", "limits": "There is no silicon channel, gate metal or fixed charge, and the layer was put at the interface by hand. The potentials have no explicit long-range electrostatics. PET-MAD's energies favour large dipoles more than r²SCAN's do, so it probably exaggerates differences between layers. The slab's free faces can set its gap. The melt's height is fixed by an assumed volume for each oxide, which the added thickness mostly repeats.", "note": "This is one small glass. Its step scatters from glass to glass by 0.6 to 1.2 V, depending on the layer, so only the mean of many is a prediction. A state's shares are as the DFT code divides it among the atoms, and another division would give other shares.", "zero_of_the_shifts": "The blank only adds HfO₂ to HfO₂, which should shift nothing, yet its vacuum step lies 0.26 ± 0.05 V from that of the stack with no layer, for an unknown cause. So the zero of these shifts is unsure by about that much, and those from the blank were mostly more negative than the measured ones.", "threshold_shift_of_all_cells_V": {"mean": -0.801, "standard_error": 0.08, "cells": 128, "mean_from_the_stack_with_no_layer": -0.537}, "r2SCAN": {"vacuum_step_hafnia_less_silica_eV": -0.255, "slab_gap_eV": 4.139, "highest_filled_state_shares": {"Si": 0.0, "O": 0.95, "Hf": 0.04, "Sr": 0.01, "Lu": 0.01}, "lowest_empty_state_shares": {"Si": 0.03, "O": 0.53, "Hf": 0.37, "Sr": 0.02, "Lu": 0.04}, "threshold_shift_V": -1.439, "largest_force_left_eV_per_angstrom": 0.075, "dopants": {"Lu": {"effective_coordination_number": 5.02, "oxygen_bond_angstrom": 2.193, "share_of_its_oxygens_on_Si": 0.39, "share_of_its_oxygens_on_Hf": 0.67}, "Sr": {"effective_coordination_number": 5.84, "oxygen_bond_angstrom": 2.555, "share_of_its_oxygens_on_Si": 0.55, "share_of_its_oxygens_on_Hf": 0.55}}, "Si_O_Si_bridges": 41, "oxygens_on_one_Si": 14, "O_O_bonds": 0}, "structure_from_the_learned_potentials": {"cell_angstrom": [10.5, 10.5, 29.0], "elements": "Si O O O O O Si O O O O O Si Si O Si O O O Si O O O Si O Si Si Si O O Si Si O Si Si Si O O O Si Si O Si O O Si O O O O O Si O Si O O O O Si O Si O Si O O O O O O O O O O O O O O O Hf Hf O O O O O Hf Hf Hf Hf O O O O O O O Hf O Hf Hf O Hf O Hf Hf O O O O O Hf O O O O O O Hf O O O Hf O O Hf Hf O Hf O O Hf O Hf Hf O Hf O O O O O O Hf Hf Sr Lu O Lu O O O O Sr Sr Sr O O O O O Lu Lu", "tags": "110111110011111110000100100001110110001000001000001010101010001011100111111222121221212111212211212222212221112112122112121111122212212211122211111111111111111111", "positions_angstrom": [[10.029, 1.626, 11.731], [1.338, 7.606, 12.306], [5.498, 1.942, 7.697], [5.119, 8.072, 11.97], [9.77, 0.06, 12.047], [3.748, 7.548, 9.854], [2.46, 6.711, 9.344], [2.474, 3.842, 15.568], [8.62, 5.064, 6.597], [3.021, 6.167, 7.903], [4.446, 1.405, 12.566], [8.146, 4.646, 11.233], [5.239, 7.589, 10.432], [7.41, 3.435, 12.011], [1.028, 6.59, 15.738], [4.568, 7.088, 13.188], [6.139, 6.231, 10.467], [2.45, 4.68, 5.694], [6.457, 4.384, 7.926], [3.416, 8.642, 6.158], [3.221, 0.674, 7.337], [8.348, 5.979, 9.044], [1.993, 8.897, 6.954], [6.089, 3.212, 6.874], [8.492, 5.967, 14.224], [8.752, 9.887, 7.219], [2.376, 6.126, 6.388], [6.188, 8.374, 7.709], [5.011, 3.895, 5.871], [4.143, 1.586, 9.849], [1.967, 6.126, 12.116], [5.272, 1.479, 11.116], [9.232, 0.253, 5.919], [7.772, 6.051, 10.556], [7.022, 5.363, 14.356], [0.744, 7.982, 7.48], [3.233, 3.182, 7.689], [9.786, 8.64, 7.391], [1.128, 7.616, 9.013], [7.53, 5.58, 7.713], [8.826, 3.444, 6.498], [0.48, 1.343, 7.537], [0.002, 1.269, 5.977], [3.533, 9.895, 5.128], [2.025, 5.694, 10.51], [3.462, 3.5, 6.09], [7.404, 2.807, 6.027], [4.726, 8.61, 7.091], [8.807, 0.345, 8.538], [3.287, 2.171, 5.183], [3.093, 6.439, 17.364], [3.953, 1.818, 8.238], [0.843, 2.148, 12.454], [2.821, 0.724, 5.73], [0.889, 5.184, 12.92], [9.991, 2.781, 5.57], [6.147, 2.879, 11.161], [9.069, 2.975, 8.04], [5.873, 9.861, 16.143], [6.768, 6.92, 7.291], [9.789, 1.638, 8.597], [0.836, 6.633, 6.55], [4.536, 1.211, 14.176], [7.237, 9.408, 7.045], [6.288, 0.277, 11.074], [10.18, 1.845, 10.113], [6.886, 4.005, 13.416], [3.229, 7.18, 5.477], [1.272, 0.677, 5.216], [8.496, 7.257, 11.341], [3.53, 5.981, 12.59], [6.109, 8.518, 9.344], [0.639, 5.336, 18.933], [8.646, 5.452, 20.221], [0.73, 1.933, 19.806], [9.998, 5.517, 23.823], [1.941, 5.523, 23.862], [7.509, 3.775, 22.054], [10.359, 8.11, 16.06], [0.793, 0.268, 23.443], [5.853, 6.408, 13.868], [10.036, 3.767, 21.866], [1.942, 9.017, 23.863], [5.996, 4.944, 19.408], [4.743, 5.529, 23.804], [2.166, 0.562, 19.102], [3.374, 9.022, 22.328], [1.463, 3.832, 19.998], [3.212, 2.211, 16.575], [7.297, 9.103, 15.945], [4.744, 2.029, 23.806], [8.821, 9.071, 20.153], [10.035, 7.269, 21.866], [4.784, 7.274, 21.846], [3.254, 2.103, 20.252], [9.194, 0.425, 17.872], [8.626, 5.525, 22.35], [3.052, 0.988, 14.804], [8.626, 2.025, 22.35], [0.794, 7.27, 23.445], [7.511, 7.277, 22.055], [6.034, 0.277, 23.438], [4.743, 9.026, 23.802], [3.06, 7.928, 16.081], [0.795, 3.769, 23.445], [2.255, 0.269, 22.045], [4.783, 3.772, 21.85], [0.813, 9.662, 19.324], [8.107, 3.257, 17.851], [3.189, 5.128, 20.238], [6.036, 3.776, 23.438], [6.226, 0.429, 17.352], [3.526, 9.599, 19.984], [7.183, 5.527, 23.867], [6.188, 9.133, 19.354], [2.258, 3.772, 22.048], [9.998, 9.025, 23.822], [9.781, 0.377, 19.808], [4.829, 3.203, 17.501], [1.945, 2.018, 23.862], [5.043, 2.414, 15.124], [6.036, 7.277, 23.435], [5.974, 2.228, 19.778], [9.817, 8.65, 14.26], [7.611, 3.731, 19.682], [9.801, 2.024, 16.644], [2.498, 3.62, 18.266], [3.375, 2.022, 22.331], [7.186, 2.028, 23.872], [7.507, 0.278, 22.056], [4.506, 3.641, 19.441], [7.183, 9.028, 23.868], [3.374, 5.524, 22.33], [5.173, 0.283, 19.484], [2.255, 7.272, 22.043], [8.625, 9.028, 22.349], [9.298, 7.741, 17.703], [8.013, 1.926, 15.615], [8.615, 2.027, 20.303], [4.782, 0.275, 21.849], [10.003, 2.019, 23.819], [10.034, 0.265, 21.863], [1.562, 5.028, 17.009], [6.59, 3.016, 16.455], [8.14, 9.564, 10.574], [9.9, 7.085, 19.656], [8.596, 2.326, 12.248], [0.863, 3.376, 14.205], [4.703, 8.855, 16.686], [1.515, 9.162, 16.17], [5.542, 10.468, 14.624], [3.824, 0.766, 17.977], [4.692, 7.183, 19.312], [8.223, 0.181, 14.07], [1.345, 10.146, 13.533], [6.678, 4.861, 15.839], [1.42, 1.429, 17.281], [3.675, 7.956, 14.215], [10.462, 1.439, 14.894], [10.492, 3.897, 16.246], [7.811, 9.315, 18.04], [9.853, 6.906, 12.977]]}, "structure_after_r2SCAN": {"cell_angstrom": [10.5, 10.5, 29.0], "elements": "Si O O O O O Si O O O O O Si Si O Si O O O Si O O O Si O Si Si Si O O Si Si O Si Si Si O O O Si Si O Si O O Si O O O O O Si O Si O O O O Si O Si O Si O O O O O O O O O O O O O O O Hf Hf O O O O O Hf Hf Hf Hf O O O O O O O Hf O Hf Hf O Hf O Hf Hf O O O O O Hf O O O O O O Hf O O O Hf O O Hf Hf O Hf O O Hf O Hf Hf O Hf O O O O O O Hf Hf Sr Lu O Lu O O O O Sr Sr Sr O O O O O Lu Lu", "tags": "110111110011111110000100100001110110001000001000001010101010001011100111111222121221212111212211212222212221112112122112121111122212212211122211111111111111111111", "positions_angstrom": [[9.967, 1.626, 11.718], [1.277, 7.581, 12.271], [5.498, 1.942, 7.697], [5.105, 8.049, 11.962], [9.684, 0.067, 12.021], [3.72, 7.56, 9.852], [2.446, 6.706, 9.342], [2.295, 3.943, 15.565], [8.62, 5.064, 6.597], [3.021, 6.167, 7.903], [4.354, 1.496, 12.55], [8.093, 4.633, 11.193], [5.212, 7.579, 10.423], [7.343, 3.422, 11.953], [0.797, 6.644, 15.672], [4.526, 7.05, 13.162], [6.102, 6.216, 10.416], [2.45, 4.68, 5.694], [6.457, 4.384, 7.926], [3.416, 8.642, 6.158], [3.221, 0.674, 7.337], [8.345, 5.991, 9.04], [1.993, 8.897, 6.954], [6.089, 3.212, 6.874], [8.435, 5.843, 14.15], [8.752, 9.887, 7.219], [2.376, 6.126, 6.388], [6.188, 8.374, 7.709], [5.011, 3.895, 5.871], [4.109, 1.554, 9.836], [1.913, 6.107, 12.083], [5.205, 1.477, 11.125], [9.232, 0.253, 5.919], [7.734, 6.049, 10.542], [6.946, 5.284, 14.308], [0.744, 7.982, 7.48], [3.233, 3.182, 7.689], [9.786, 8.64, 7.391], [1.125, 7.622, 9.009], [7.53, 5.58, 7.713], [8.826, 3.444, 6.498], [0.48, 1.343, 7.537], [0.002, 1.269, 5.977], [3.533, 9.895, 5.128], [1.993, 5.667, 10.476], [3.462, 3.5, 6.09], [7.404, 2.807, 6.027], [4.726, 8.61, 7.091], [8.807, 0.345, 8.538], [3.287, 2.171, 5.183], [2.88, 6.524, 17.335], [3.953, 1.818, 8.238], [0.772, 2.136, 12.462], [2.821, 0.724, 5.73], [0.832, 5.164, 12.876], [9.991, 2.781, 5.57], [6.114, 2.85, 11.072], [9.069, 2.975, 8.04], [5.662, 9.946, 16.132], [6.768, 6.92, 7.291], [9.789, 1.638, 8.597], [0.836, 6.633, 6.55], [4.363, 1.304, 14.163], [7.237, 9.408, 7.045], [6.201, 0.251, 11.148], [10.186, 1.848, 10.106], [6.78, 3.942, 13.356], [3.229, 7.18, 5.477], [1.272, 0.677, 5.216], [8.434, 7.252, 11.35], [3.482, 5.965, 12.539], [6.089, 8.519, 9.339], [0.43, 5.445, 18.905], [8.434, 5.598, 20.213], [0.488, 2.074, 19.762], [9.768, 5.673, 23.821], [1.711, 5.679, 23.861], [7.279, 3.931, 22.053], [10.194, 8.188, 16.045], [0.563, 0.423, 23.441], [5.82, 6.361, 13.8], [9.805, 3.923, 21.864], [1.712, 9.172, 23.861], [5.786, 5.081, 19.399], [4.512, 5.685, 23.802], [1.941, 0.707, 19.094], [3.143, 9.178, 22.326], [1.262, 3.946, 19.995], [3.047, 2.325, 16.574], [7.073, 9.163, 15.937], [4.514, 2.184, 23.804], [8.598, 9.204, 20.136], [9.805, 7.425, 21.865], [4.554, 7.43, 21.844], [2.995, 2.284, 20.254], [8.972, 0.523, 17.871], [8.396, 5.681, 22.349], [2.857, 1.129, 14.754], [8.395, 2.181, 22.348], [0.563, 7.426, 23.443], [7.281, 7.433, 22.053], [5.804, 0.433, 23.436], [4.512, 9.182, 23.8], [2.904, 7.967, 16.026], [0.564, 3.924, 23.443], [2.025, 0.425, 22.043], [4.552, 3.928, 21.848], [0.601, 9.805, 19.337], [7.928, 3.338, 17.866], [2.973, 5.279, 20.225], [5.805, 3.932, 23.436], [6.019, 0.548, 17.303], [3.31, 9.74, 19.995], [6.952, 5.682, 23.865], [5.972, 9.276, 19.355], [2.027, 3.928, 22.046], [9.768, 9.181, 23.82], [9.551, 0.514, 19.816], [4.634, 3.33, 17.486], [1.714, 2.174, 23.86], [4.877, 2.483, 15.13], [5.805, 7.432, 23.433], [5.749, 2.373, 19.776], [9.633, 8.674, 14.238], [7.404, 3.87, 19.684], [9.617, 2.08, 16.627], [2.291, 3.731, 18.243], [3.144, 2.177, 22.329], [6.955, 2.184, 23.871], [7.277, 0.434, 22.054], [4.295, 3.79, 19.426], [6.952, 9.184, 23.866], [3.143, 5.68, 22.328], [4.957, 0.413, 19.531], [2.024, 7.428, 22.041], [8.395, 9.183, 22.347], [9.138, 7.856, 17.693], [7.829, 1.95, 15.605], [8.39, 2.162, 20.305], [4.552, 0.431, 21.847], [9.772, 2.174, 23.817], [9.803, 0.421, 21.862], [1.342, 5.11, 17.0], [6.42, 3.008, 16.506], [8.07, 9.559, 10.604], [9.714, 7.208, 19.658], [8.54, 2.333, 12.201], [0.722, 3.399, 14.205], [4.474, 8.96, 16.686], [1.367, 9.216, 16.09], [5.323, 10.528, 14.609], [3.631, 0.915, 18.012], [4.452, 7.34, 19.33], [8.03, 0.208, 14.051], [1.166, 10.243, 13.592], [6.578, 4.82, 15.791], [1.23, 1.521, 17.256], [3.647, 7.902, 14.209], [10.26, 1.459, 14.872], [10.308, 3.942, 16.217], [7.609, 9.398, 18.042], [9.8, 6.901, 13.006]]}, "run_times": ["melt and quench of 2 cells with the learned potential PET-MAD, 64 runs (162 atoms): 1,963 to 6,374 s each on 4 vCPUs (AMD EPYC, Intel Xeon).", "r²SCAN relaxation, 128 runs (162 atoms): 132 to 959 s each on 16 vCPUs (AMD EPYC, Intel Xeon).", "HSE06 single point, 4 runs (162 atoms): 443 to 1,154 s each on 16 vCPUs (AMD EPYC, Intel Xeon)."]}